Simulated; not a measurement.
{"formula": "LaCuZnAs2", "space_group": "P3m1", "property": "spin–orbit splittings at the band edges", "method": {"name": "r²SCAN with spin–orbit coupling", "program": "dft", "known_error": "In our tests on 11 semiconductors with no atom heavier than tellurium, r²SCAN's split-off energies were typically 5% under the measured ones (in Carrier and Wei, arXiv:cond-mat/0403409), while its gaps are usually too narrow, and its spin splittings have had only one test against measurement (Sakano et al., arXiv:1205.3005)."}, "notes": ["The bands, and so the gap, were made self-consistent with spin–orbit coupling, with no atom moved."], "caution": "Some of these results are doubtful; see the notes after them.", "structure": {"cell": {"a": 4.194, "c": 6.946}, "sites": [["La", "1a", 0, 0, 0], ["Cu", "1b", "1/3", "2/3", 0.3428], ["Zn", "1c", "2/3", "1/3", 0.6093], ["As", "1b", "1/3", "2/3", 0.7192], ["As", "1c", "2/3", "1/3", 0.2527]], "relaxed_in": "r²SCAN", "starting_structure": "a guess, made by putting other elements into another crystal's structure, and relaxing or resizing it with learned potentials"}, "values": {"r²SCAN_gap_without_the_coupling_eV": 0.29, "r²SCAN_gap_with_the_coupling_eV": 0.24, "valence_top_at": "Γ", "conduction_bottom_at": "L", "valence_spin_splitting_meV": 0, "valence_spin_splitting_coefficient_α_eV_Å": 0.06, "conduction_spin_splitting_meV": 0, "conduction_spin_splitting_coefficient_α_eV_Å": "under 0.05"}, "ground_state": {"method": "r²SCAN", "program": "dft", "energy_above_hull_meV_per_atom": 2, "magnetic_order": "none"}, "notes_on_the_results": {"notes": ["r²SCAN's gap with the coupling, 0.24 eV, is well under HSE06's with spin–orbit coupling, 0.41, which can make the spin splittings many times too large.", "Without the coupling, neither edge is a threefold level that lies clear of the other bands, so no split-off energy is given.", "Spins at the valence edge: the band's two branches lie within 1 meV of each other. Near Γ they part by 2αk, with a linear coefficient α of 0.06 eV Å along [0 0 1] and next to nothing across it. The two branches carry next to no spin.", "Spins at the conduction edge: the band's two branches lie within 1 meV of each other. Near L they have no splitting that is linear in k, or one with a coefficient under 0.05 eV Å. The fit gives about 0.036, which is too small to be resolved here.", "The remaining notes are on the crystal's structure and ground state.", "In r²SCAN, a gap as narrow as this crystal's is often half the real one, or less."]}, "run_times": {"this_property": ["r²SCAN+SOC single point with band energies (5 atoms, 196 k-points, with a search for the band edges over many further k-points): 10 s on 16 vCPUs (AMD EPYC)."]}}